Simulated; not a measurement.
{"formula": "C16H21N3", "space_group": "Cc", "property": "electric field gradients and quadrupole couplings", "method": {"name": "r²SCAN+rVV10", "program": "dft", "known_error": "In our tests on 74 crystals, 83 quadrupole couplings of various elements lay typically 10% from the measured ones, and within 25% four times in five, though small ones can be far off."}, "notes": ["The gradients are for atoms at rest. Vzz is the tensor's principal value of largest size. A coupling is the size of eQVzz/h, for the isotope's tabulated quadrupole moment Q (Stone, IAEA, INDC(NDS)-0833, 2021). A site's number counts its element's sites in the structure's order.", "Our tests had no ²H, and no ¹⁴N in a molecule. Where water or a CH₃, NH₃ or NH₄ group turns, a measured coupling is an average, and can be far smaller.", "The remaining notes are on the crystal's structure and ground state.", "In a crystal of molecules, the gap in r²SCAN+rVV10 was typically 35 to 45% narrower than by G₀W₀ in our tests."], "structure": {"cell": {"a": 6.048, "b": 17.366, "c": 13.367, "beta": 99.56}, "sites": [["C", "4a", 0, 0.0341, 0], ["C", "4a", 0.0379, 0.3544, 0.3594], ["C", "4a", 0.0412, 0.0716, 0.6162], ["C", "4a", 0.0519, 0.2097, 0.1537], ["C", "4a", 0.1079, 0.3969, 0.2823], ["C", "4a", 0.1049, 0.0935, 0.4391], ["C", "4a", 0.1035, 0.099, 0.067], ["C", "4a", 0.2241, 0.1682, 0.4767], ["C", "4a", 0.2276, 0.1004, 0.6971], ["C", "4a", 0.2352, 0.0574, 0.3623], ["C", "4a", 0.2804, 0.2238, 0.1773], ["C", "4a", 0.3125, 0.165, 0.8486], ["C", "4a", 0.3358, 0.1082, 0.0876], ["C", "4a", 0.3647, 0.3882, 0.8871], ["C", "4a", 0.4254, 0.1716, 0.1429], ["C", "4a", 0.4513, 0.0804, 0.6998], ["H", "4a", 0.0172, 0.0491, 0.9223], ["H", "4a", 0.1055, 0.3205, 0.6578], ["H", "4a", 0.1542, 0.3368, 0.4262], ["H", "4a", 0.1362, 0.2002, 0.5285], ["H", "4a", 0.1495, 0.0078, 0.3237], ["H", "4a", 0.2334, 0.2052, 0.4115], ["H", "4a", 0.2569, 0.0994, 0.304], ["H", "4a", 0.2839, 0.4105, 0.2858], ["H", "4a", 0.2505, 0.1997, 0.9058], ["H", "4a", 0.2653, 0.3629, 0.9401], ["H", "4a", 0.278, 0.4398, 0.854], ["H", "4a", 0.3449, 0.2739, 0.2209], ["H", "4a", 0.3189, 0.4672, 0.5026], ["H", "4a", 0.3947, 0.1568, 0.5151], ["H", "4a", 0.3679, 0.3469, 0.8258], ["H", "4a", 0.4008, 0.0387, 0.3999], ["H", "4a", 0.4425, 0.0668, 0.0582], ["H", "4a", 0.4157, 0.3823, 0.0993], ["H", "4a", 0.4335, 0.2508, 0.6794], ["H", "4a", 0.4566, 0.474, 0.1524], ["H", "4a", 0.4979, 0.0473, 0.6379], ["N", "4a", 0.111, 0.0393, 0.526], ["N", "4a", 0.1598, 0.1429, 0.77], ["N", "4a", 0.4629, 0.351, 0.5998]], "relaxed_in": "r²SCAN+rVV10", "starting_structure": "a measured one from the Crystallography Open Database"}, "values": {"sites": {"C1": {"Vzz_1e21_V_per_m2": 1.89, "asymmetry": 0.63}, "C2": {"Vzz_1e21_V_per_m2": 2.93, "asymmetry": 0.06}, "C3": {"Vzz_1e21_V_per_m2": 1.75, "asymmetry": 0.52}, "C4": {"Vzz_1e21_V_per_m2": 2.97, "asymmetry": 0.57}, "C5": {"Vzz_1e21_V_per_m2": 3.83, "asymmetry": 0.04}, "C6": {"Vzz_1e21_V_per_m2": 2.21, "asymmetry": 0.14}, "C7": {"Vzz_1e21_V_per_m2": 2.96, "asymmetry": 0.45}, "C8": {"Vzz_1e21_V_per_m2": 0.51, "asymmetry": 0.52}, "C9": {"Vzz_1e21_V_per_m2": 3.05, "asymmetry": 0.46}, "C10": {"Vzz_1e21_V_per_m2": 0.58, "asymmetry": 0.37}, "C11": {"Vzz_1e21_V_per_m2": 3.18, "asymmetry": 0.04}, "C12": {"Vzz_1e21_V_per_m2": 3.04, "asymmetry": 0.56}, "C13": {"Vzz_1e21_V_per_m2": 2.9, "asymmetry": 0.13}, "C14": {"Vzz_1e21_V_per_m2": 0.26, "asymmetry": 0.67}, "C15": {"Vzz_1e21_V_per_m2": 3.88, "asymmetry": 0.03}, "C16": {"Vzz_1e21_V_per_m2": 2.83, "asymmetry": 0.07}, "H1": {"Vzz_1e21_V_per_m2": 2.72, "asymmetry": 0.05, "isotope": "2H", "quadrupole_coupling_size_MHz": 0.188, "highest_NQR_line_MHz": 0.144}, "H2": {"Vzz_1e21_V_per_m2": 2.85, "asymmetry": 0.03, "isotope": "2H", "quadrupole_coupling_size_MHz": 0.197, "highest_NQR_line_MHz": 0.149}, "H3": {"Vzz_1e21_V_per_m2": 2.8, "asymmetry": 0.06, "isotope": "2H", "quadrupole_coupling_size_MHz": 0.194, "highest_NQR_line_MHz": 0.148}, "H4": {"Vzz_1e21_V_per_m2": 2.79, "asymmetry": 0.02, "isotope": "2H", "quadrupole_coupling_size_MHz": 0.193, "highest_NQR_line_MHz": 0.146}, "H5": {"Vzz_1e21_V_per_m2": 2.86, "asymmetry": 0.03, "isotope": "2H", "quadrupole_coupling_size_MHz": 0.197, "highest_NQR_line_MHz": 0.15}, "H6": {"Vzz_1e21_V_per_m2": 2.8, "asymmetry": 0.03, "isotope": "2H", "quadrupole_coupling_size_MHz": 0.194, "highest_NQR_line_MHz": 0.147}, "H7": {"Vzz_1e21_V_per_m2": 2.8, "asymmetry": 0.03, "isotope": "2H", "quadrupole_coupling_size_MHz": 0.193, "highest_NQR_line_MHz": 0.146}, "H8": {"Vzz_1e21_V_per_m2": 2.81, "asymmetry": 0.06, "isotope": "2H", "quadrupole_coupling_size_MHz": 0.194, "highest_NQR_line_MHz": 0.149}, "H9": {"Vzz_1e21_V_per_m2": 2.8, "asymmetry": 0.07, "isotope": "2H", "quadrupole_coupling_size_MHz": 0.194, "highest_NQR_line_MHz": 0.149}, "H10": {"Vzz_1e21_V_per_m2": 2.8, "asymmetry": 0.02, "isotope": "2H", "quadrupole_coupling_size_MHz": 0.194, "highest_NQR_line_MHz": 0.146}, "H11": {"Vzz_1e21_V_per_m2": 2.79, "asymmetry": 0.02, "isotope": "2H", "quadrupole_coupling_size_MHz": 0.193, "highest_NQR_line_MHz": 0.146}, "H12": {"Vzz_1e21_V_per_m2": 2.74, "asymmetry": 0.05, "isotope": "2H", "quadrupole_coupling_size_MHz": 0.19, "highest_NQR_line_MHz": 0.144}, "H13": {"Vzz_1e21_V_per_m2": 2.59, "asymmetry": 0.05, "isotope": "2H", "quadrupole_coupling_size_MHz": 0.179, "highest_NQR_line_MHz": 0.136}, "H14": {"Vzz_1e21_V_per_m2": 2.82, "asymmetry": 0.02, "isotope": "2H", "quadrupole_coupling_size_MHz": 0.195, "highest_NQR_line_MHz": 0.147}, "H15": {"Vzz_1e21_V_per_m2": 2.81, "asymmetry": 0.02, "isotope": "2H", "quadrupole_coupling_size_MHz": 0.194, "highest_NQR_line_MHz": 0.147}, "H16": {"Vzz_1e21_V_per_m2": 2.82, "asymmetry": 0.02, "isotope": "2H", "quadrupole_coupling_size_MHz": 0.195, "highest_NQR_line_MHz": 0.147}, "H17": {"Vzz_1e21_V_per_m2": 2.92, "asymmetry": 0.04, "isotope": "2H", "quadrupole_coupling_size_MHz": 0.201, "highest_NQR_line_MHz": 0.153}, "H18": {"Vzz_1e21_V_per_m2": 2.61, "asymmetry": 0.05, "isotope": "2H", "quadrupole_coupling_size_MHz": 0.18, "highest_NQR_line_MHz": 0.138}, "H19": {"Vzz_1e21_V_per_m2": 2.79, "asymmetry": 0.08, "isotope": "2H", "quadrupole_coupling_size_MHz": 0.193, "highest_NQR_line_MHz": 0.148}, "H20": {"Vzz_1e21_V_per_m2": 2.63, "asymmetry": 0.08, "isotope": "2H", "quadrupole_coupling_size_MHz": 0.182, "highest_NQR_line_MHz": 0.14}, "H21": {"Vzz_1e21_V_per_m2": 2.91, "asymmetry": 0.04, "isotope": "2H", "quadrupole_coupling_size_MHz": 0.201, "highest_NQR_line_MHz": 0.153}, "N1": {"Vzz_1e21_V_per_m2": -12.5, "asymmetry": 0.05, "Vzz_axis": "at 75° to its shortest bond (to C)", "isotope": "14N", "quadrupole_coupling_size_MHz": 6.17, "highest_NQR_line_MHz": 4.7}, "N2": {"Vzz_1e21_V_per_m2": -9.51, "asymmetry": 0.25, "Vzz_axis": "at 59° to its shortest bond (to C)", "isotope": "14N", "quadrupole_coupling_size_MHz": 4.7, "highest_NQR_line_MHz": 3.81}, "N3": {"Vzz_1e21_V_per_m2": -9.61, "asymmetry": 0.3, "Vzz_axis": "at 58° to its shortest bond (to C)", "isotope": "14N", "quadrupole_coupling_size_MHz": 4.75, "highest_NQR_line_MHz": 3.91}}}, "ground_state": {"method": "r²SCAN+rVV10", "program": "dft", "energy_above_hull_meV_per_atom": 152, "magnetic_order": "none"}, "notes_on_the_results": {"notes": ["By Löwdin's projections, N1's p orbital along the axis of Vzz holds 1.72 electrons, and the two across it 1.12 each on average; N2's p orbital along the axis of Vzz holds 1.61 electrons, and the two across it 1.15 each on average; N3's p orbital along the axis of Vzz holds 1.62 electrons, and the two across it 1.15 each on average. These counts move charge from anions to cations, so they compare only between sites with like neighbours, and to about 0.03 electron. In our tests such counts followed large changes of a gradient, but not always those of about 10%.", "The remaining notes are on the crystal's structure and ground state.", "Its volume ends 7% smaller than in the measured structure from which it began. The calculation leaves out thermal and zero-point expansion."]}, "run_times": {"this_property": ["r²SCAN+rVV10 single point with electric field gradients (80 atoms, 72 k-points): 36 s on 16 vCPUs (AMD EPYC).", "r²SCAN+rVV10 single point (80 atoms, 72 k-points): 46 s on 16 vCPUs (AMD EPYC).", "Together these used 22 vCPU-minutes."]}}